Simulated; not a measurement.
{"formula": "Sr3Pt2Zn9", "space_group": "Immm", "property": "orbital make-up of the electronic states", "method": {"name": "r²SCAN, with Löwdin's projections of the states", "program": "our DFT code", "known_error": "In our tests on 61 crystals, our DFT code and VASP agreed within 0.05 eV on a centre and 1 point on a share nine times in ten, but another choice of orbitals often changes a share by 10 to 60% of itself, and typically moves a centre by 0.1 eV, or by 0.3 for an early metal's d and 0.7 for a metal's p."}, "notes": ["Our DFT code projects the states on free atoms' orbitals, made orthogonal by Löwdin's method, and our own script averages over energy, so counts and shares are approximate.", "A shell's centre is the mean energy of the middle 80% of its filled states, over all its element's atoms, and its marks are the means around their 10% and 90% points. Its count includes its share of the bonds, so a formally empty shell has one too.", "In our tests against measurement (in arXiv:1505.05245 and arXiv:2007.11150), r²SCAN put the d states of Zn and Cd 1.6 to 3.2 eV too high.", "Energies are from the Fermi level, and states are counted down to −12 eV, or −17 for Zn 3d. A shell may have gaps between its marks, so its centre is a mean and needn't be a level. Weight in a distant band can pull a mark far out, and the centre too.", "Densities of states are of both spins, and are converged to about 5%, except beside narrow peaks and in dips. Those at the Fermi level are averaged over about 0.1 eV, so beside a steep edge they take in its tail.", "The empty d shell of Sr is projected on for the shares, and not for the counts.", "The d shell of Sr is wide enough to take in part of the neighbours' states, so its weight at the Fermi level can be too high.", "These states are calculated without spin–orbit coupling, which would split Pt 5d."], "caution": "Some of these results are doubtful; see the notes after them.", "structure": {"cell": {"a": 4.39, "b": 9.545, "c": 13.101}, "sites": [["Sr", "2a", 0, 0, 0], ["Sr", "4i", 0, 0, 0.3098], ["Pt", "4h", 0, 0.216, 0.5], ["Zn", "2d", 0.5, 0, 0.5], ["Zn", "8l", 0, 0.2847, 0.1169], ["Zn", "8l", 0, 0.3462, 0.3271]], "relaxed_in": "r²SCAN", "starting_structure": "a calculated one from the Alexandria database"}, "values": {"filled_shells": {"Pt 5d": {"electrons_per_atom": 9.4, "centre_eV": -3.16, "lower_mark_eV": -4.9, "upper_mark_eV": -1.9}, "Zn 3d": {"electrons_per_atom": 10.0, "centre_eV": -7.43, "lower_mark_eV": -7.8, "upper_mark_eV": -7.0}}, "states_at_the_fermi_level_per_eV_per_atom": 0.39, "mean_states_per_eV_per_atom_in_ranges_from_the_fermi_level": {"−1.5 to 0 eV": 0.39, "−0.3 to 0 eV": 0.42, "0 to 0.3 eV": 0.42, "0 to 1.5 eV": 0.4}, "shares_at_the_fermi_level_percent": {"Sr 4d": 32, "Pt 5d": 7, "Zn 3d": 1, "the rest": 59}, "states_at_the_fermi_level_per_eV_per_atom_of_its_element": {"Sr 4d": 0.59, "Pt 5d": 0.21, "Zn 3d": 0.006}}, "ground_state": {"method": "r²SCAN", "program": "our DFT code", "energy_above_hull_meV_per_atom": 70, "magnetic_order": "none"}, "notes_on_the_results": {"notes": ["Within 1.5 eV of the Fermi level the density of states, per eV and atom and averaged over about 0.1 eV, is highest (0.48) at −0.45 eV. Within 1.5 eV of the Fermi level it is lowest (0.28) at −1.15 eV.", "The rest of the states lies in shells that aren't named, such as most elements' outer s, or in no orbital, as between the atoms. At the Fermi level it is so large that the named shells are a poor description. Most metals' empty p shells aren't projected on, so their neighbours' counts and shares take in part of that weight."]}, "run_times": {"this_property": ["Our DFT code, r²SCAN single point with density of states, 2 runs (14 atoms, 9×9×9 k-mesh, 17×17×17 k-mesh for the density of states): 1.8 to 2.1 min each on 16 vCPUs (AMD EPYC).", "Of these, the runs added for the analysis of the shells (methods run: r²SCAN) used 29 vCPU-minutes.", "Of these, the runs added for the analysis of the Fermi level (methods run: r²SCAN) used 34 vCPU-minutes.", "A calculation may also rest on runs that weren't added for it."]}}